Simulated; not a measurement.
{"formula": "Ru5Rh7", "space_group": "Cmmm", "property": "electric field gradients and quadrupole couplings", "method": {"name": "r²SCAN", "program": "dft", "known_error": "In our tests on 74 crystals, 83 quadrupole couplings of various elements lay typically 10% from the measured ones, and within 25% four times in five, though small ones can be far off."}, "caution": "Some of these results are doubtful; see the notes after them.", "values": {"sites": null}, "structure": {"cell": {"a": 5.363, "b": 16.109, "c": 3.786}, "sites": [["Ru", "2a", 0, 0, 0], ["Ru", "4f", 0.25, 0.25, 0.5], ["Ru", "4i", 0, 0.1669, 0], ["Rh", "2b", 0.5, 0, 0], ["Rh", "4i", 0, 0.3298, 0], ["Rh", "8q", 0.2457, 0.0835, 0.5]], "relaxed_in": "r²SCAN", "starting_structure": "a calculated one from the Alexandria database"}, "ground_state": {"method": "r²SCAN", "program": "dft", "energy_above_hull_meV_per_atom": 37, "magnetic_order": "none"}, "notes_on_the_results": {"notes": ["The gradients are for atoms at rest. Vzz is the tensor's principal value of largest size, in 10²¹ V/m², and η its asymmetry. C_Q is the size of eQVzz/h, for ¹⁰¹Ru, which has spin 5/2 and Q = +460 mb (Stone, IAEA, INDC(NDS)-0833, 2021). A site's number counts its element's sites in the structure's order. None is given as a value, since a gradient at Ru didn't settle.", "At Ru1, Vzz = +1.05 along a (towards a neighbouring Rh) and η = 0.22, so ¹⁰¹Ru has C_Q = 11.7 MHz and its highest NQR line at 3.48 MHz. A coarser mesh of k-points changes it by 11%.", "At Ru2, Vzz = +1.56 at 76° to its shortest bond (to Rh) and η = 0.40, so ¹⁰¹Ru has C_Q = 17.4 MHz and its highest NQR line at 5.06 MHz. A coarser mesh of k-points changes it by 10%.", "The gradient at Ru3 didn't settle, since its Vzz of about −0.43 changes by 0.12 on a coarser mesh of k-points.", "By Löwdin's projections, Ru1's d orbitals hold 7.17 electrons, and dxy + dx²−y² − (dxz + dyz)/2 − dz² is +0.01, with z along the axis of Vzz; Ru2's d orbitals hold 7.16 electrons, and dxy + dx²−y² − (dxz + dyz)/2 − dz² is +0.03, with z along the axis of Vzz. These counts move charge from anions to cations, so they compare only between sites with like neighbours, and to about 0.03 electron. A positive imbalance makes Vzz more positive, but uneven p orbitals, which aren't counted, often outweigh it.", "Vzz at other sites: Rh1 +0.28, Rh2 +0.78, Rh3 −0.62.", "At another element's site that isn't called unsure, a coarser mesh of k-points may change the gradient by up to a quarter, or by 0.04 × 10²¹ V/m² where it is small."]}, "run_times": {"this_property": ["r²SCAN single point with electric field gradients (12 atoms, 1,188 k-points): 32 s on 16 vCPUs (Intel Xeon).", "r²SCAN single point with electric field gradients (12 atoms, 486 k-points): 24 s on 4 vCPUs (AMD EPYC).", "r²SCAN single point (12 atoms, 486 k-points): 69 s on 4 vCPUs (Intel Xeon).", "Together these used 15 vCPU-minutes."]}}